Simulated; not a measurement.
{"formula": "CsNaTiO3", "space_group": "Cmcm", "property": "Bader charges", "method": {"name": "r²SCAN, with Bader's analysis of the density", "program": "our DFT code", "known_error": "In our tests on over 100 crystals, our DFT code's and VASP's mean charges of an element differed by 0.01 e in the median, and by about 0.3 e at most, in perchlorates, where our DFT code's match a calculation with all the electrons."}, "notes": ["Sites are numbered by element in the order of the structure's list, and are given only where an element's atoms differ by 0.05 e or more.", "A Bader charge is not an oxidation state: in a salt it's usually smaller, and in an alloy it also counts how the atoms share the space.", "Our own script averages the atoms' charges, and gives any maximum of the density on a bond between two like atoms of a non-metal or metalloid to those atoms.", "The remaining notes are on the crystal's structure and ground state.", "In a wide-gap oxide of Ti, V, Nb, Ta, Mo or W, the gap in r²SCAN is typically 0 to 15% below the measured edge of absorption, by our tests."], "structure": {"cell": {"a": 6.007, "b": 11.207, "c": 5.627}, "sites": [["Cs", "4c", 0, 0.2317, 0.25], ["Na", "4c", 0, 0.9265, 0.25], ["Ti", "4c", 0, 0.5484, 0.25], ["O", "4c", 0, 0.7045, 0.25], ["O", "8e", 0.2885, 0, 0]], "relaxed_in": "r²SCAN", "starting_structure": "a calculated one from the Materials Project"}, "values": {"mean_charges_e": {"Cs": 0.82, "Na": 0.88, "Ti": 2.22, "O": -1.31}, "charges_of_unlike_sites_e": {"O1": -1.23, "O2": -1.34}, "mean_basin_volumes_Å3": {"Cs": 31.0, "Na": 8.4, "Ti": 7.6, "O": 15.9}}, "ground_state": {"method": "r²SCAN", "program": "our DFT code", "energy_above_hull_meV_per_atom": 0, "magnetic_order": "none"}, "run_times": {"this_property": ["Our DFT code, r²SCAN single point with Bader charges (12 atoms, 192 k-points): 15 s on 4 vCPUs (AMD EPYC)."]}}